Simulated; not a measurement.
{"series": "Ions by the loss of X from SnIX3, in the gas", "what_changes": "the ligand X", "about": "These values are gathered from the members' own records, and the series may have further members that aren't given here. A pair of members is compared in the methods that have both. The methods disagree on it if two put it in opposite orders, each by more than any stated margin, and it's otherwise too close to tell if one is within that margin. Signs are counted likewise. A percentage is null where the mean size is within the margin. Agreement between methods doesn't show that they're right.", "quantities": [{"quantity": "the threshold at 0 K of dissociative attachment, with the electron on what is lost, in eV", "methods_and_checks": ["A threshold is the least energy that an electron has to bring for the parts at rest, with no barrier or resonance calculated, and a negative one means that the step gives out energy. Single points in PySCF, in a triple-zeta basis with diffuse functions (quadruple zeta for CCSD(T)), on ωB97X-D3(BJ) structures, with a shared spin–orbit shift and, unless the value is vertical, zero-point energy. A member may never have been made. Each ion has the lowest form that any start reached. Other isomers weren't searched for, and may lie lower. Thresholds of attachment aren't checked against measurements."], "members": [{"member": "e⁻ + SnH3I → SnH2I + H⁻ (X = H)", "ωB97M-V": 2.32, "PBE0-D3(BJ)": 2.38, "r²SCAN-D4": 2.27, "B2GP-PLYP-D3(BJ)": 2.49, "CCSD(T)": 2.38}, {"member": "e⁻ + SnMe3I → SnMe2I + CH3⁻ (X = Me)", "ωB97M-V": 2.85, "PBE0-D3(BJ)": 2.87, "r²SCAN-D4": 2.72, "B2GP-PLYP-D3(BJ)": 2.87, "CCSD(T)": 2.87}, {"member": "e⁻ + SnF3I → SnF2I + F⁻ (X = F)", "ωB97M-V": 1.18, "PBE0-D3(BJ)": 1.13, "r²SCAN-D4": 1.17, "B2GP-PLYP-D3(BJ)": 1.12, "CCSD(T)": 1.3}, {"member": "e⁻ + SnCl3I → SnCl2I + Cl⁻ (X = Cl)", "ωB97M-V": -0.09, "PBE0-D3(BJ)": -0.11, "r²SCAN-D4": -0.18, "B2GP-PLYP-D3(BJ)": -0.09, "CCSD(T)": -0.01}, {"member": "e⁻ + SnBr3I → SnBr2I + Br⁻ (X = Br)", "ωB97M-V": -0.38, "PBE0-D3(BJ)": -0.38, "r²SCAN-D4": -0.47, "B2GP-PLYP-D3(BJ)": -0.34, "CCSD(T)": -0.33}], "agreement": {"margin": 0.05, "all methods": {"on_each_member's_sign": {"agree": 4, "disagree": 0, "too_close_to_tell": 1}, "on_each_pair's_order": {"agree": 10, "disagree": 0}}, "PBE0-D3(BJ) against ωB97M-V": {"on_each_member's_sign": {"agree": 5, "disagree": 0}, "on_each_pair's_order": {"agree": 10, "disagree": 0}, "mean_difference": 0.002, "mean_absolute_difference_as_percent_of_the_mean_size": 2.2, "mean_absolute_difference_in_changes_between_members_as_percent_of_their_mean_size": 2.9}, "r²SCAN-D4 against ωB97M-V": {"on_each_member's_sign": {"agree": 5, "disagree": 0}, "on_each_pair's_order": {"agree": 10, "disagree": 0}, "mean_difference": -0.074, "mean_absolute_difference_as_percent_of_the_mean_size": 5.4, "mean_absolute_difference_in_changes_between_members_as_percent_of_their_mean_size": 3.2}, "B2GP-PLYP-D3(BJ) against ωB97M-V": {"on_each_member's_sign": {"agree": 5, "disagree": 0}, "on_each_pair's_order": {"agree": 10, "disagree": 0}, "mean_difference": 0.034, "mean_absolute_difference_as_percent_of_the_mean_size": 4.3, "mean_absolute_difference_in_changes_between_members_as_percent_of_their_mean_size": 5.6}, "CCSD(T) against ωB97M-V": {"on_each_member's_sign": {"agree": 4, "disagree": 0, "too_close_to_tell": 1}, "on_each_pair's_order": {"agree": 10, "disagree": 0}, "mean_difference": 0.066, "mean_absolute_difference_as_percent_of_the_mean_size": 4.8, "mean_absolute_difference_in_changes_between_members_as_percent_of_their_mean_size": 2.6}}}, {"quantity": "the threshold at 0 K of dissociative ionisation, in eV", "methods_and_checks": ["A threshold is the least energy that an electron has to bring for the parts at rest, with no barrier or resonance calculated, and a negative one means that the step gives out energy. Single points in PySCF, in a triple-zeta basis with diffuse functions (quadruple zeta for CCSD(T)), on ωB97X-D3(BJ) structures, with a shared spin–orbit shift and, unless the value is vertical, zero-point energy. A member may never have been made. Each ion has the lowest form that any start reached. Other isomers weren't searched for, and may lie lower. The check that follows covers only the members that are marked as within it. On 16 measured thresholds of dissociative ionisation (of halomethanes, three hydrides and three carbonyls), ωB97M-V is off by a mean of 0.25 eV (2.1%), which passes the limit of 3% that was set beforehand, as do its trends."], "members": [{"member": "e⁻ + SnH3I → SnH2I⁺ + H + 2 e⁻ (X = H)", "ωB97M-V": 10.64, "PBE0-D3(BJ)": 10.52, "r²SCAN-D4": 10.6, "B2GP-PLYP-D3(BJ)": 10.5, "CCSD(T)": 10.64}, {"member": "e⁻ + SnMe3I → SnMe2I⁺ + CH3 + 2 e⁻ (X = Me)", "ωB97M-V": 9.72, "PBE0-D3(BJ)": 9.58, "r²SCAN-D4": 9.46, "B2GP-PLYP-D3(BJ)": 9.58, "CCSD(T)": 9.73}, {"member": "e⁻ + SnF3I → SnF2I⁺ + F + 2 e⁻ (X = F)", "ωB97M-V": 13.48, "PBE0-D3(BJ)": 13.33, "r²SCAN-D4": 13.49, "B2GP-PLYP-D3(BJ)": 13.41, "CCSD(T)": 13.53}, {"member": "e⁻ + SnCl3I → SnCl2I⁺ + Cl + 2 e⁻ (X = Cl)", "ωB97M-V": 11.8, "PBE0-D3(BJ)": 11.72, "r²SCAN-D4": 11.78, "B2GP-PLYP-D3(BJ)": 11.69, "CCSD(T)": 11.76}, {"member": "e⁻ + SnBr3I → SnBr2I⁺ + Br + 2 e⁻ (X = Br)", "ωB97M-V": 10.92, "PBE0-D3(BJ)": 10.94, "r²SCAN-D4": 10.98, "B2GP-PLYP-D3(BJ)": 10.91, "CCSD(T)": 10.94}], "agreement": {"margin": 0.05, "all methods": {"on_each_member's_sign": {"agree": 5, "disagree": 0}, "on_each_pair's_order": {"agree": 10, "disagree": 0}}, "PBE0-D3(BJ) against ωB97M-V": {"on_each_member's_sign": {"agree": 5, "disagree": 0}, "on_each_pair's_order": {"agree": 10, "disagree": 0}, "mean_difference": -0.094, "mean_absolute_difference_as_percent_of_the_mean_size": 0.9, "mean_absolute_difference_in_changes_between_members_as_percent_of_their_mean_size": 4.6}, "r²SCAN-D4 against ωB97M-V": {"on_each_member's_sign": {"agree": 5, "disagree": 0}, "on_each_pair's_order": {"agree": 10, "disagree": 0}, "mean_difference": -0.05, "mean_absolute_difference_as_percent_of_the_mean_size": 0.7, "mean_absolute_difference_in_changes_between_members_as_percent_of_their_mean_size": 7.9}, "B2GP-PLYP-D3(BJ) against ωB97M-V": {"on_each_member's_sign": {"agree": 5, "disagree": 0}, "on_each_pair's_order": {"agree": 10, "disagree": 0}, "mean_difference": -0.094, "mean_absolute_difference_as_percent_of_the_mean_size": 0.8, "mean_absolute_difference_in_changes_between_members_as_percent_of_their_mean_size": 3.8}, "CCSD(T) against ωB97M-V": {"on_each_member's_sign": {"agree": 5, "disagree": 0}, "on_each_pair's_order": {"agree": 10, "disagree": 0}, "mean_difference": 0.008, "mean_absolute_difference_as_percent_of_the_mean_size": 0.2, "mean_absolute_difference_in_changes_between_members_as_percent_of_their_mean_size": 2.3}}}, {"quantity": "the threshold at 0 K of dissociative attachment, with the electron on what remains, in eV", "methods_and_checks": ["A threshold is the least energy that an electron has to bring for the parts at rest, with no barrier or resonance calculated, and a negative one means that the step gives out energy. Single points in PySCF, in a triple-zeta basis with diffuse functions (quadruple zeta for CCSD(T)), on ωB97X-D3(BJ) structures, with a shared spin–orbit shift and, unless the value is vertical, zero-point energy. A member may never have been made. Each ion has the lowest form that any start reached. Other isomers weren't searched for, and may lie lower. Thresholds of attachment aren't checked against measurements."], "members": [{"member": "e⁻ + SnH3I → SnH2I⁻ + H (X = H)", "ωB97M-V": 0.41, "PBE0-D3(BJ)": 0.35, "r²SCAN-D4": 0.35, "B2GP-PLYP-D3(BJ)": 0.35, "CCSD(T)": 0.4}, {"member": "e⁻ + SnMe3I → SnMe2I⁻ + CH3 (X = Me)", "ωB97M-V": 0.45, "PBE0-D3(BJ)": 0.45, "r²SCAN-D4": 0.24, "B2GP-PLYP-D3(BJ)": 0.38, "CCSD(T)": 0.42}, {"member": "e⁻ + SnF3I → SnF2I⁻ + F (X = F)", "ωB97M-V": 0.49, "PBE0-D3(BJ)": 0.44, "r²SCAN-D4": 0.58, "B2GP-PLYP-D3(BJ)": 0.45, "CCSD(T)": 0.61}, {"member": "e⁻ + SnCl3I → SnCl2I⁻ + Cl (X = Cl)", "ωB97M-V": -0.52, "PBE0-D3(BJ)": -0.5, "r²SCAN-D4": -0.5, "B2GP-PLYP-D3(BJ)": -0.6, "CCSD(T)": -0.52}, {"member": "e⁻ + SnBr3I → SnBr2I⁻ + Br (X = Br)", "ωB97M-V": -1.12, "PBE0-D3(BJ)": -0.99, "r²SCAN-D4": -1.0, "B2GP-PLYP-D3(BJ)": -1.08, "CCSD(T)": -1.07}], "agreement": {"margin": 0.05, "all methods": {"on_each_member's_sign": {"agree": 5, "disagree": 0}, "on_each_pair's_order": {"agree": 8, "disagree": 1, "too_close_to_tell": 1}}, "PBE0-D3(BJ) against ωB97M-V": {"on_each_member's_sign": {"agree": 5, "disagree": 0}, "on_each_pair's_order": {"agree": 8, "disagree": 0, "too_close_to_tell": 2}, "mean_difference": 0.008, "mean_absolute_difference_as_percent_of_the_mean_size": 8.7, "mean_absolute_difference_in_changes_between_members_as_percent_of_their_mean_size": 10.7}, "r²SCAN-D4 against ωB97M-V": {"on_each_member's_sign": {"agree": 5, "disagree": 0}, "on_each_pair's_order": {"agree": 8, "disagree": 0, "too_close_to_tell": 2}, "mean_difference": -0.008, "mean_absolute_difference_as_percent_of_the_mean_size": 16.7, "mean_absolute_difference_in_changes_between_members_as_percent_of_their_mean_size": 19.3}, "B2GP-PLYP-D3(BJ) against ωB97M-V": {"on_each_member's_sign": {"agree": 5, "disagree": 0}, "on_each_pair's_order": {"agree": 8, "disagree": 0, "too_close_to_tell": 2}, "mean_difference": -0.042, "mean_absolute_difference_as_percent_of_the_mean_size": 9.7, "mean_absolute_difference_in_changes_between_members_as_percent_of_their_mean_size": 6.4}, "CCSD(T) against ωB97M-V": {"on_each_member's_sign": {"agree": 5, "disagree": 0}, "on_each_pair's_order": {"agree": 8, "disagree": 0, "too_close_to_tell": 2}, "mean_difference": 0.026, "mean_absolute_difference_as_percent_of_the_mean_size": 7.0, "mean_absolute_difference_in_changes_between_members_as_percent_of_their_mean_size": 8.6}}}]}